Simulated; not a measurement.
{"formula": "Mg2CrSbO6", "space_group": "P2_1/m", "property": "infrared spectrum", "method": {"name": "r²SCAN+U (U = 1 eV on Cr), from the harmonic vibrations at Γ and the Born charges, with those charges from Berry phases, and with the electronic permittivity in HSE06", "program": "dft", "known_error": "In our tests of r²SCAN on 200 measured infrared and Raman lines of 41 crystals, half of the frequencies were within 1.6% and nine in ten within 7%, soft ones worst, but no intensity was compared with a measurement; none of those tests was on a magnet."}, "notes": ["In our tests HSE06's electronic permittivity was 5% below the measured one in MnO, and 7 to 25% below PBEsol+U's in four oxides.", "By symmetry, the optical modes are 14Ag + 10Bg, seen in Raman spectra alone; and 15Au + 18Bu, seen in infrared spectra alone.", "Only a few kinds of bond are examined in naming a mode's motion, so it may also stretch others.", "The lines are at their harmonic, transverse frequencies, and a negative one is imaginary. Stability away from Γ wasn't calculated. Intensities are areas, averaged over directions and for a mole of the formula as it's written. A relative one has the largest as 100, and is null where symmetry forbids the line. Brackets give the direction of the field that is absorbed. Only the main shares of the kinetic energy are given.", "The values leave out spin–orbit coupling.", "The remaining notes are on the crystal's structure and ground state.", "In our tests on oxides, the gap in r²SCAN with a U missed measured ones by 0.5 eV on average, and was about as often too wide as too narrow.", "r²SCAN+U can choose the wrong magnetic order, or give one to a crystal that really has none."], "caution": "Some of these results are doubtful; see the notes after them.", "values": {"infrared_active_lines": 33, "strongest_line_cm-1": null, "as_calculated_for_the_unstable_structure": {"strongest_line_cm-1": 373, "its_intensity_km_per_mol": 937, "total_intensity_km_per_mol": 7725, "highest_polar_longitudinal_frequency_cm-1": 805, "lines": [{"frequency_cm-1": -105, "symmetry": "Au (∥ b)", "relative_intensity": 56, "raman_active": false, "kinetic_energy": "O 65%, Mg 22%"}, {"frequency_cm-1": 106, "symmetry": "Au (∥ b)", "relative_intensity": 0, "raman_active": false, "kinetic_energy": "O 59%, Sb 29%"}, {"frequency_cm-1": 118, "symmetry": "Bg", "relative_intensity": null, "raman_active": true, "kinetic_energy": "Mg 55%, O 45%"}, {"frequency_cm-1": 147, "symmetry": "Bu (⊥ b)", "relative_intensity": 14, "raman_active": false, "kinetic_energy": "Mg 39%, O 34%, Sb 16%"}, {"frequency_cm-1": 167, "symmetry": "Ag", "relative_intensity": null, "raman_active": true, "kinetic_energy": "O 56%, Mg 44%"}, {"frequency_cm-1": 185, "symmetry": "Au (∥ b)", "relative_intensity": 19, "raman_active": false, "kinetic_energy": "Sb 48%, Cr 29%, O 23%"}, {"frequency_cm-1": 189, "symmetry": "Bu (⊥ b)", "relative_intensity": 16, "raman_active": false, "kinetic_energy": "Mg 52%, O 23%, Sb 16%"}, {"frequency_cm-1": 192, "symmetry": "Bg", "relative_intensity": null, "raman_active": true, "kinetic_energy": "O 84%, Mg 16%"}, {"frequency_cm-1": 192, "symmetry": "Au (∥ b)", "relative_intensity": 12, "raman_active": false, "kinetic_energy": "Sb 50%, Mg 20%, Cr 17%"}, {"frequency_cm-1": 213, "symmetry": "Au (∥ b)", "relative_intensity": 0, "raman_active": false, "kinetic_energy": "Mg 45%, O 32%"}, {"frequency_cm-1": 217, "symmetry": "Au (∥ b)", "relative_intensity": 0, "raman_active": false, "kinetic_energy": "Mg 46%, Sb 27%"}, {"frequency_cm-1": 235, "symmetry": "Bu (⊥ b)", "relative_intensity": 26, "raman_active": false, "kinetic_energy": "O 48%, Mg 25%"}, {"frequency_cm-1": 241, "symmetry": "Bu (⊥ b)", "relative_intensity": 5, "raman_active": false, "kinetic_energy": "Sb 44%, O 29%, Mg 16%"}, {"frequency_cm-1": 242, "symmetry": "Ag", "relative_intensity": null, "raman_active": true, "kinetic_energy": "Mg 80%, O 20%"}, {"frequency_cm-1": 257, "symmetry": "Ag", "relative_intensity": null, "raman_active": true, "kinetic_energy": "Mg 59%, O 41%"}, {"frequency_cm-1": 266, "symmetry": "Bu (⊥ b)", "relative_intensity": 9, "raman_active": false, "kinetic_energy": "Sb 40%, O 30%, Mg 22%"}, {"frequency_cm-1": 280, "symmetry": "Bg", "relative_intensity": null, "raman_active": true, "kinetic_energy": "Mg 60%, O 40%"}, {"frequency_cm-1": 293, "symmetry": "Au (∥ b)", "relative_intensity": 22, "raman_active": false, "kinetic_energy": "Cr 51%, O 19%, Sb 16%"}, {"frequency_cm-1": 295, "symmetry": "Ag", "relative_intensity": null, "raman_active": true, "kinetic_energy": "O 57%, Mg 43%"}, {"frequency_cm-1": 303, "symmetry": "Bu (⊥ b)", "relative_intensity": 6, "raman_active": false, "kinetic_energy": "Cr 67%, O 16%"}, {"frequency_cm-1": 321, "symmetry": "Ag", "relative_intensity": null, "raman_active": true, "kinetic_energy": "O 67%, Mg 33%"}, {"frequency_cm-1": 326, "symmetry": "Bu (⊥ b)", "relative_intensity": 1, "raman_active": false, "kinetic_energy": "O 46%, Mg 36%"}, {"frequency_cm-1": 334, "symmetry": "Au (∥ b)", "relative_intensity": 10, "raman_active": false, "kinetic_energy": "Cr 53%, Sb 23%, O 17%"}, {"frequency_cm-1": 339, "symmetry": "Bu (⊥ b)", "relative_intensity": 4, "raman_active": false, "kinetic_energy": "Cr 31%, Mg 31%, O 28%"}, {"frequency_cm-1": 354, "symmetry": "Bg", "relative_intensity": null, "raman_active": true, "kinetic_energy": "O 58%, Mg 42%"}, {"frequency_cm-1": 358, "symmetry": "Ag", "relative_intensity": null, "raman_active": true, "kinetic_energy": "Mg 58%, O 42%"}, {"frequency_cm-1": 359, "symmetry": "Au (∥ b)", "relative_intensity": 0, "raman_active": false, "kinetic_energy": "Cr 56%, Mg 20%"}, {"frequency_cm-1": 373, "symmetry": "Bu (⊥ b)", "relative_intensity": 100, "raman_active": false, "kinetic_energy": "O 56%, Cr 29%"}, {"frequency_cm-1": 382, "symmetry": "Ag", "relative_intensity": null, "raman_active": true, "kinetic_energy": "O 54%, Mg 46%"}, {"frequency_cm-1": 415, "symmetry": "Bu (⊥ b)", "relative_intensity": 6, "raman_active": false, "kinetic_energy": "Mg 58%, O 26%"}, {"frequency_cm-1": 423, "symmetry": "Bg", "relative_intensity": null, "raman_active": true, "kinetic_energy": "O 83%, Mg 17%"}, {"frequency_cm-1": 427, "symmetry": "Bu (⊥ b)", "relative_intensity": 20, "raman_active": false, "kinetic_energy": "O 44%, Mg 30%, Cr 19%"}, {"frequency_cm-1": 428, "symmetry": "Ag", "relative_intensity": null, "raman_active": true, "kinetic_energy": "O 86%"}, {"frequency_cm-1": 447, "symmetry": "Au (∥ b)", "relative_intensity": 87, "raman_active": false, "kinetic_energy": "O 66%, Cr 25%", "motion": "stretches Cr–O"}, {"frequency_cm-1": 461, "symmetry": "Au (∥ b)", "relative_intensity": 48, "raman_active": false, "kinetic_energy": "O 75%", "motion": "stretches Cr–O"}, {"frequency_cm-1": 468, "symmetry": "Bu (⊥ b)", "relative_intensity": 46, "raman_active": false, "kinetic_energy": "O 61%, Sb 16%"}, {"frequency_cm-1": 473, "symmetry": "Ag", "relative_intensity": null, "raman_active": true, "kinetic_energy": "O 94%"}, {"frequency_cm-1": 481, "symmetry": "Au (∥ b)", "relative_intensity": 1, "raman_active": false, "kinetic_energy": "O 94%", "motion": "stretches Cr–O"}, {"frequency_cm-1": 498, "symmetry": "Bu (⊥ b)", "relative_intensity": 23, "raman_active": false, "kinetic_energy": "O 75%"}, {"frequency_cm-1": 508, "symmetry": "Bg", "relative_intensity": null, "raman_active": true, "kinetic_energy": "O 99%"}, {"frequency_cm-1": 516, "symmetry": "Ag", "relative_intensity": null, "raman_active": true, "kinetic_energy": "O 98%"}, {"frequency_cm-1": 517, "symmetry": "Bu (⊥ b)", "relative_intensity": 70, "raman_active": false, "kinetic_energy": "O 73%"}, {"frequency_cm-1": 537, "symmetry": "Bg", "relative_intensity": null, "raman_active": true, "kinetic_energy": "O 100%", "motion": "stretches Cr–O"}, {"frequency_cm-1": 541, "symmetry": "Ag", "relative_intensity": null, "raman_active": true, "kinetic_energy": "O 89%"}, {"frequency_cm-1": 551, "symmetry": "Bu (⊥ b)", "relative_intensity": 12, "raman_active": false, "kinetic_energy": "O 87%"}, {"frequency_cm-1": 555, "symmetry": "Ag", "relative_intensity": null, "raman_active": true, "kinetic_energy": "O 98%"}, {"frequency_cm-1": 585, "symmetry": "Bu (⊥ b)", "relative_intensity": 27, "raman_active": false, "kinetic_energy": "O 80%"}, {"frequency_cm-1": 607, "symmetry": "Au (∥ b)", "relative_intensity": 35, "raman_active": false, "kinetic_energy": "O 97%", "motion": "stretches Sb–O"}, {"frequency_cm-1": 611, "symmetry": "Bg", "relative_intensity": null, "raman_active": true, "kinetic_energy": "O 100%", "motion": "stretches Sb–O"}, {"frequency_cm-1": 636, "symmetry": "Ag", "relative_intensity": null, "raman_active": true, "kinetic_energy": "O 99%", "motion": "stretches Sb–O"}, {"frequency_cm-1": 647, "symmetry": "Au (∥ b)", "relative_intensity": 0, "raman_active": false, "kinetic_energy": "O 91%", "motion": "stretches Sb–O"}, {"frequency_cm-1": 665, "symmetry": "Bu (⊥ b)", "relative_intensity": 91, "raman_active": false, "kinetic_energy": "O 92%", "motion": "stretches Sb–O"}, {"frequency_cm-1": 679, "symmetry": "Bg", "relative_intensity": null, "raman_active": true, "kinetic_energy": "O 93%", "motion": "stretches Sb–O and Cr–O"}, {"frequency_cm-1": 683, "symmetry": "Au (∥ b)", "relative_intensity": 0, "raman_active": false, "kinetic_energy": "O 93%", "motion": "stretches Sb–O"}, {"frequency_cm-1": 700, "symmetry": "Bu (⊥ b)", "relative_intensity": 56, "raman_active": false, "kinetic_energy": "O 93%", "motion": "stretches Sb–O"}, {"frequency_cm-1": 744, "symmetry": "Bg", "relative_intensity": null, "raman_active": true, "kinetic_energy": "O 99%", "motion": "stretches Sb–O"}, {"frequency_cm-1": 751, "symmetry": "Ag", "relative_intensity": null, "raman_active": true, "kinetic_energy": "O 100%", "motion": "stretches Sb–O and Cr–O"}]}}, "structure": {"cell": {"a": 5.098, "b": 7.53, "c": 5.301, "beta": 90.35}, "sites": [["Mg", "2e", 0.0186, 0.25, 0.5722], ["Mg", "2e", 0.5006, 0.25, 0.0398], ["Cr", "2a", 0, 0, 0], ["Sb", "2d", 0.5, 0, 0.5], ["O", "2e", 0.6373, 0.25, 0.4308], ["O", "2e", 0.8746, 0.25, 0.9313], ["O", "4f", 0.1829, 0.0696, 0.3184], ["O", "4f", 0.3226, 0.0695, 0.8105]], "relaxed_in": "r²SCAN+U (U = 1 eV on Cr)", "starting_structure": "a calculated one from the Alexandria database"}, "ground_state": {"method": "r²SCAN+U", "program": "dft", "energy_above_hull_meV_per_atom": 92, "magnetic_order": "ferromagnetic", "kind_of_order_is_decided_in_this_method": false}, "notes_on_the_results": {"notes": ["The second strongest line, at 665 cm⁻¹, is 91% as strong as the strongest, so a small error could make them change places. No line or strength counts as a value, since the structure is unstable.", "The Born charges, as means over directions and each element's atoms, are 2.19 for Mg, 3.33 for Cr, 4.90 for Sb and −2.10 for O. A line's dipole needn't follow from the mean Born charges, since their principal values run from −3.30 to −1.41 for O.", "An imaginary frequency means that in r²SCAN+U the crystal would distort along that vibration. Moving the atoms along the vibration at 105i cm⁻¹ would lower the space group to P2_1.", "The remaining notes are on the crystal's structure and ground state.", "The magnetic order is undecided, since the lowest states are too close to rank with confidence."]}, "run_times": {"this_property": ["r²SCAN+U finite-difference Γ-point phonons with their ground state (20 atoms, 72 k-points, spin-polarised): 7.3 min on 16 vCPUs (Intel Xeon).", "r²SCAN+U single point with Berry-phase polarisation, 35 runs (20 atoms, 144 k-points, spin-polarised): 12 to 57 s each on 16 vCPUs, summing to 19 min.", "HSE06 single point (20 atoms, 24 k-points, spin-polarised): 36 s on 16 vCPUs (Intel Xeon).", "HSE06 DFPT permittivity and Born charges with their ground state (20 atoms, 24 k-points, further k-points of its own for the field's response, spin-polarised): 14 min on 16 vCPUs (Intel Xeon).", "Together these used 11 vCPU-hours."]}}